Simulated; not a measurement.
{"formula": "Pb2(VO)3(SeO3)5", "space_group": "Pnma", "property": "a calculation that gave no result", "of": "an insulator's band gap by Slater's half-occupation idea, a semilocal stand-in for GW", "method": {"name": "the DFT-1/2 method, starting from the crystal as relaxed in r²SCAN+U (U = 1 eV on V)", "program": "VASP 6.6.1", "in_general": "Ferreira, Marques and Teles's method (2008) adds to PBEsol the change in an atom's potential on losing half an electron, cut off to give the widest gap. It is self-consistent, without spin–orbit coupling. Against Tran and Blaha's measured gaps (2017), ours average 0.3 eV too wide for 32 semiconductors (at worst 1.0), and too narrow for five wide-gap oxides (0.5), seven wide-gap halides (1.0), and copper(I) oxide and halides (0.9). Quantum ESPRESSO 7.5's atomic code gives that change in the potential, and VASP the levels. Our own scripts trim the change, add it to the PAW data, choose the shells and radii, and find the band edges."}, "notes": ["Its times may leave out other runs that it had begun."], "structure": {"cell": {"a": 17.003, "b": 10.741, "c": 9.064}, "sites": [["Pb", "4c", 0.1908, 0.25, 0.1215], ["Pb", "4c", 0.2824, 0.25, 0.6416], ["V", "4c", 0.4776, 0.25, 0.5206], ["V", "8d", 0.1575, 0.5068, 0.4697], ["Se", "4c", 0.0616, 0.25, 0.601], ["Se", "8d", 0.0462, 0.0195, 0.1831], ["Se", "8d", 0.1862, 0.5205, 0.824], ["O", "4c", 0.04, 0.25, 0.7796], ["O", "4c", 0.4292, 0.25, 0.3681], ["O", "8d", 0.0573, 0.1159, 0.0324], ["O", "8d", 0.085, 0.6012, 0.4588], ["O", "8d", 0.0901, 0.6127, 0.1169], ["O", "8d", 0.1211, 0.0855, 0.2825], ["O", "8d", 0.1298, 0.1299, 0.603], ["O", "8d", 0.215, 0.5656, 0.649], ["O", "8d", 0.2423, 0.6227, 0.919], ["O", "8d", 0.2492, 0.6014, 0.3612]], "relaxed_in": "r²SCAN+U (U = 1 eV on V)", "starting_structure": "a measured one from the Crystallography Open Database"}, "notes_on_the_results": {"notes": ["It was stopped before it finished."]}, "run_times": {"this_calculation": ["VASP, PBEsol-1/2 ground state and band-edge search, with the coarser runs that choose the correction, unfinished (112 atoms, 8 k-points, spin-polarised): 20 h on 60 vCPUs (Intel Xeon)."]}}